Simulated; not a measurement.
{"film": "organosilicate glass (SiCOH) with one methyl group to each Si", "guest": "Au", "charge": "0", "method": "Plane-wave PAW DFT in our DFT code, at Γ, in fixed periodic cells with one added atom of the guest. Many starts were proposed by a learned potential, and r²SCAN found every structure here, with a cutoff of 330 eV, coarse grids and a held total spin. Energies are single points at those structures, with a free spin and the program's search for lower electronic states, in r²SCAN, r²SCAN+rVV10 and PBEsol at 570 eV, and in HSE06 and DD-PBE0 at 510 eV. (The cutoffs are smooth, and the program's warnings quote their upper ends, 10% higher.) Another method may prefer another site, spin or path than r²SCAN's. DD-PBE0 is PBE0 with 1/ε∞ of exact exchange, here 0.47. A full shell with a wide gap was tested for a magnetic state only in r²SCAN. There is no spin–orbit coupling, and no thermal or zero-point term. A cell's highest filled and lowest empty Kohn–Sham levels are given where they lie at the guest, shifted for its images, which can put them outside the gap.", "cells": "The film is modelled by 5 periodic cells, with no surface, which were chosen from 12 for a low energy and a wide gap. Each was built from chosen groups, with no dangling bond, by Wooten, Winer and Weaire's bond switching on our own rough springs, at a chosen 1.3 g/cm³, so its chemistry is assumed, and a deposited film has more defects. The learned potential PET-MAD-S 1.6 then relaxed each, with or without a brief anneal, and kept whichever of 70 or more local disturbances lowered it, and r²SCAN+rVV10 relaxed it to zero stress. This record uses 3 of them.", "check_against_measurements": "This film and charge haven't been checked. In the method's main check, which it missed, singly charged ions' barriers in SiO₂ and As₂Se₃ were about a quarter too low. Six looser comparisons were from 56% too low to 31% too high, and four disputed or doubtful measurements were missed by factors of 2 to 9.", "known_errors": "Cells' barriers scatter by a median 21% of their mean. A missed chain leaves a barrier too high, and a missed site too low. Searched twice as hard from another seed, 11 barriers under 2.8 eV moved by a mean of 7% (37% at worst). Higher ones are usually too high: 11 moved by a mean of 12% (39% at worst), mostly downwards. The RPA, at r²SCAN's structures, differed from 113 full shells' barriers by a mean of 4%, and VASP's r²SCAN from 14 barriers by 1%. In cells four times as large, 9 barriers at charge +1 moved by a mean of 1.4%, and 3 other saddles weren't found again. Real films have rarer and deeper traps, and other defects, than a few small cells do.", "film_alone": {"atoms_in_a_cell": {"Si": 22, "C": 22, "O": 33, "H": 66}, "density_g_per_cm3": 1.5, "r²SCAN_permittivity_at_Γ_as_a_median_of_three_cells": {"static": 3.07, "optical": 2.14}, "gap_at_Γ_eV": {"r²SCAN": 6.06, "r²SCAN+rVV10": 5.91, "PBEsol": 5.47, "HSE06": 6.88, "DD-PBE0": 9.55}}, "definitions": "A cell's barrier is the highest top on the lowest chain of hops found that takes the guest from its lowest site to a site at least 10 Å away, and counts from the lowest site. The search, in r²SCAN, pulled the guest from the low sites in many directions, ran elastic bands between some of them, converged the saddles that mattered, and relaxed to both sides of each. The other methods were run only at the first site and r²SCAN's one or two highest tops, so they can miss their own highest. It's that atom's own barrier, with no field and no other defect. The charge is the whole cell's, and the barrier has no correction for its images. The film's strain energy is that of its atoms as they stand, with the guest taken away, over the untouched film. Its lasting change compares the last site with the first, each emptied and relaxed. Two of the film's atoms count as bonded up to 0.33 Å over their covalent radii's sum, unless both are Si, Ge, B or P and they share two or more N, O or C neighbours. A bond is listed as broken or made only if their distance also changes by over 0.5 Å, and a metal's contacts with metals, Si or Ge aren't listed.", "this_charge's_mean_energy_over_the_stablest_at_mid-gap_eV": {"r²SCAN": 0.0, "HSE06": 0.0}, "methods_spread_percent_of_r²SCAN's": 8, "methods_agree_on_the_cells'_order": true, "rates": {"about": "log₁₀ of the rate a second of such a move, from each method's mean barrier, with an assumed prefactor of 10¹³ a second, no field, and the film and the charge unchanged. An error of 0.2 eV is 1.5 powers of ten at 400 °C.", "100 °C": {"r²SCAN": -3.3, "r²SCAN+rVV10": -3.1, "PBEsol": -2.0, "HSE06": -2.9, "DD-PBE0": -2.0, "r²SCAN's_slowest_and_fastest_cells": [-6.6, -1.6]}, "400 °C": {"r²SCAN": 3.9, "r²SCAN+rVV10": 4.1, "PBEsol": 4.7, "HSE06": 4.2, "DD-PBE0": 4.7, "r²SCAN's_slowest_and_fastest_cells": [2.1, 4.9]}}, "by_cell": {"cell 1": {"search": "5 paths that a learned potential proposed, 100 pulls (4 of them drawing together atoms of the film that had lost a bond) and 4 bands met 72 sites and 9 converged saddles, in 7,194 force calls, of which the last 3,760 gained little or nothing.", "r²SCAN": {"lowest_site": {"film's_bonds_changed": {"broken": {"Si–C": 1}}, "neighbours_Å": "C 2.12, Si 2.35", "guest's_Bader_charge_e": -0.46, "cell's_moment_μB": 1.0, "guest's_Hirshfeld_moment_μB": 0.31, "highest_filled_level": {"over_the_film's_valence_edge_eV": 1.92, "share_on_the_guest": 0.3}, "lowest_empty_level": {"over_the_film's_valence_edge_eV": 3.27, "share_on_the_guest": 0.29}, "film's_strain_energy_eV": 4.07, "atoms_within_3.6_Å_of_the_guest_xyz": "C -1.17 1.76 0.00; Si 1.82 -0.99 -1.10; H -1.87 1.61 0.82; H -1.68 1.82 -0.96; H -0.52 2.61 0.16; H 1.98 1.12 1.75; H -2.59 -1.19 0.50; O 3.22 -0.73 -0.29; O 1.64 -2.61 -1.28; C 1.97 -0.15 -2.74; H 1.05 -0.22 -3.31; H 2.18 0.91 -2.57; H -0.67 1.93 2.84; H 1.48 2.80 1.64; C 2.34 2.14 1.65; H -2.07 -2.46 1.60"}, "highest_top": {"distance_from_the_lowest_site_Å": 1.3, "film's_bonds_changed_since_then": "none", "neighbours_Å": "C 2.24, Si 2.41", "guest's_Bader_charge_e": -0.34, "cell's_moment_μB": 1.0, "guest's_Hirshfeld_moment_μB": 0.61, "highest_filled_level": {"over_the_film's_valence_edge_eV": 2.6, "share_on_the_guest": 0.52}, "lowest_empty_level": {"over_the_film's_valence_edge_eV": 4.1, "share_on_the_guest": 0.49}, "film's_strain_energy_eV": 1.86, "atoms_within_3.6_Å_of_the_guest_xyz": "C 0.49 -1.37 1.70; Si 1.86 -1.53 -0.06; H 0.35 -0.54 2.39; H -0.40 -1.99 1.64; H 0.98 2.64 -0.92; C 2.26 -0.91 -1.78; H 1.44 -1.03 -2.48; H 2.53 0.14 -1.75; H 1.31 -1.96 2.11; H -1.44 -1.47 -2.45; O 1.63 -3.14 -0.19; O 3.23 -1.25 0.79; H -2.12 2.02 -2.04; H 2.36 0.45 2.66; H -3.45 0.26 0.97"}, "hops": [{"top_eV": 1.1, "neighbours_at_the_top_Å": "C 2.24, Si 2.41", "next_site_eV": 0.35, "neighbours_there_Å": "H 2.24", "guest_moves_Å": 2.9, "film's_largest_move_Å": 3.2, "lesser_sites_passed": 2}, {"top_eV": 0.72, "top_is": "the highest point of a pull or a band, as no saddle converged", "neighbours_at_the_top_Å": "H 2.05, H 2.23", "next_site_eV": 0.31, "neighbours_there_Å": "none (the nearest is H at 2.39)", "guest_moves_Å": 2.3, "film's_largest_move_Å": 0.4}, {"top_eV": 0.8, "top_is": "the highest point of a pull or a band, as no saddle converged", "neighbours_at_the_top_Å": "H 2.09", "next_site_eV": 0.39, "neighbours_there_Å": "H 2.26", "guest_moves_Å": 3.0, "film's_largest_move_Å": 0.4}, {"top_eV": 1.02, "neighbours_at_the_top_Å": "H 1.99", "next_site_eV": 0.36, "neighbours_there_Å": "H 2.22", "guest_moves_Å": 4.6, "film's_largest_move_Å": 0.7}, {"top_eV": 0.95, "neighbours_at_the_top_Å": "O 2.61", "next_site_eV": 0.2, "neighbours_there_Å": "none (the nearest is H at 2.70)", "guest_moves_Å": 5.7, "film's_largest_move_Å": 0.5}, {"top_eV": 0.79, "neighbours_at_the_top_Å": "H 2.25, O 2.51", "next_site_eV": 0.3, "neighbours_there_Å": "none (the nearest is H at 2.35)", "guest_moves_Å": 5.8, "film's_largest_move_Å": 0.4}], "film's_bonds_changed_at_the_end": {"made": {"Si–C": 1}}, "lasting_change_in_the_film_eV": 0.0}}, "cell 2": {"search": "126 pulls and 9 bands met 47 sites and 8 converged saddles, in 6,544 force calls, of which the last 3,723 gained little or nothing.", "r²SCAN": {"lowest_site": {"film's_bonds_changed": {"broken": {"Si–C": 1}}, "neighbours_Å": "C 2.12, Si 2.32", "guest's_Bader_charge_e": -0.45, "cell's_moment_μB": 1.0, "guest's_Hirshfeld_moment_μB": 0.34, "highest_filled_level": {"over_the_film's_valence_edge_eV": 2.24, "share_on_the_guest": 0.33}, "lowest_empty_level": {"over_the_film's_valence_edge_eV": 3.57, "share_on_the_guest": 0.31}, "film's_strain_energy_eV": 4.17, "atoms_within_3.6_Å_of_the_guest_xyz": "C 1.22 1.14 1.30; Si -1.78 -1.39 0.52; H 1.47 2.03 0.72; H 2.08 0.52 1.51; H 0.67 1.37 2.21; H 1.09 -2.71 1.06; H -1.15 -0.51 -2.95; O 1.06 2.37 -1.93; O -1.24 -2.66 1.39; H 2.54 -1.74 1.28; C -2.96 -0.38 1.54; O -2.64 -2.03 -0.72; H -1.32 3.14 -0.31; H -3.29 0.49 0.98; O 3.08 0.77 -1.45; H -2.48 -0.04 2.46"}, "highest_top": {"distance_from_the_lowest_site_Å": 3.4, "film's_bonds_changed_since_then": "none", "neighbours_Å": "Si 2.46, C 2.59", "guest's_Bader_charge_e": -0.33, "cell's_moment_μB": 1.0, "guest's_Hirshfeld_moment_μB": 0.5, "highest_filled_level": {"over_the_film's_valence_edge_eV": 2.06, "share_on_the_guest": 0.47}, "lowest_empty_level": {"over_the_film's_valence_edge_eV": 3.42, "share_on_the_guest": 0.43}, "film's_strain_energy_eV": 2.6, "atoms_within_3.6_Å_of_the_guest_xyz": "Si 0.47 -2.31 -0.70; H 2.57 0.09 -0.27; C 2.34 -0.90 -0.63; H -1.11 1.88 -1.74; H 1.23 0.90 2.59; H -1.68 -2.54 0.61; C -1.32 -2.79 -0.38; H 2.51 -1.01 -1.69; H 1.68 1.82 -2.04; H -1.56 0.10 2.80; H 2.79 -1.66 -0.02; H -1.97 -2.34 -1.13; H -2.70 -0.72 1.74; H -3.19 1.26 0.60; O 0.70 -2.64 -2.28"}, "hops": [{"top_eV": 1.45, "top_is": "the highest point of a pull or a band, as no saddle converged", "neighbours_at_the_top_Å": "Si 2.46, C 2.59", "next_site_eV": 0.26, "neighbours_there_Å": "H 2.27", "guest_moves_Å": 3.5, "film's_largest_move_Å": 3.5, "lesser_sites_passed": 1}, {"top_eV": 0.67, "neighbours_at_the_top_Å": "H 2.04, H 2.19", "next_site_eV": 0.19, "neighbours_there_Å": "H 2.24", "guest_moves_Å": 8.3, "film's_largest_move_Å": 0.7, "lesser_sites_passed": 1}], "film's_bonds_changed_at_the_end": {"made": {"Si–C": 1}}, "lasting_change_in_the_film_eV": 0.0}}, "cell 3": {"search": "7 paths that a learned potential proposed, 156 pulls (4 of them drawing together atoms of the film that had lost a bond) and 9 bands met 72 sites and 14 converged saddles, in 7,710 force calls, of which the last 3,644 gained little or nothing.", "r²SCAN": {"lowest_site": {"film's_bonds_changed": {"broken": {"Si–C": 1}}, "neighbours_Å": "C 2.12, Si 2.34", "guest's_Bader_charge_e": -0.45, "cell's_moment_μB": 1.0, "guest's_Hirshfeld_moment_μB": 0.34, "highest_filled_level": {"over_the_film's_valence_edge_eV": 1.61, "share_on_the_guest": 0.33}, "lowest_empty_level": {"over_the_film's_valence_edge_eV": 2.99, "share_on_the_guest": 0.31}, "film's_strain_energy_eV": 4.19}, "highest_top": {"distance_from_the_lowest_site_Å": 1.4, "film's_bonds_changed_since_then": {"made": {"Si–C": 1}}, "neighbours_Å": "C 2.30, Si 2.38", "guest's_Bader_charge_e": -0.29, "cell's_moment_μB": 1.0, "guest's_Hirshfeld_moment_μB": 0.57, "highest_filled_level": {"over_the_film's_valence_edge_eV": 2.48, "share_on_the_guest": 0.47}, "lowest_empty_level": {"over_the_film's_valence_edge_eV": 3.85, "share_on_the_guest": 0.46}, "film's_strain_energy_eV": 1.77}, "hops": [{"neighbours_at_the_top_Å": "C 2.30, Si 2.38", "next_site_eV": 0.32, "neighbours_there_Å": "H 2.12", "guest_moves_Å": 3.5, "film's_largest_move_Å": 3.2, "lesser_sites_passed": 1}, {"top_eV": 0.77, "top_is": "the highest point of a pull or a band, as no saddle converged", "neighbours_at_the_top_Å": "H 1.94", "next_site_eV": 0.16, "neighbours_there_Å": "O 2.55", "guest_moves_Å": 6.8, "film's_largest_move_Å": 0.8}, {"top_eV": 0.68, "neighbours_at_the_top_Å": "none (the nearest is H at 2.40)", "next_site_eV": 0.26, "neighbours_there_Å": "none (the nearest is H at 2.32)", "guest_moves_Å": 6.8, "film's_largest_move_Å": 0.5, "lesser_sites_passed": 1}, {"top_eV": 0.68, "neighbours_at_the_top_Å": "none (the nearest is H at 2.41)", "next_site_eV": 0.45, "neighbours_there_Å": "none (the nearest is H at 2.52)", "guest_moves_Å": 4.7, "film's_largest_move_Å": 1.6, "lesser_sites_passed": 1}], "film's_bonds_changed_at_the_end": {"made": {"Si–C": 1}}, "lasting_change_in_the_film_eV": 0.0}}}, "doubts": ["Some of these results are doubtful; see the notes after them."], "notes_on_the_results": {"doubts": ["The highest top in cell 2 is the highest point of a pull or a band, as no saddle converged, so it's rough, and more often too high than too low."]}, "run_times": ["further relaxations at one charge, in r²SCAN at the searches' cutoff, in our DFT code, 3 runs (144 atoms): 72 to 101 s each on one H100.", "a stretch of the search for hops, in r²SCAN at the searches' cutoff, in our DFT code, 5 runs (144 atoms): 570 to 1,220 s each on one H100.", "searches for saddles and their ends with a learned potential, and not DFT, 4 runs (144 atoms): 293 to 457 s each on one shared H100.", "saddles from proposed paths, in r²SCAN at the searches' cutoff, in our DFT code, 2 runs (144 atoms): 74 to 136 s each on one H100.", "single points in r²SCAN, with the search for lower states, in our DFT code, 8 runs (143 to 144 atoms): 184 to 478 s each on 8 vCPUs (AMD EPYC 9755).", "single points in r²SCAN, then r²SCAN+rVV10, then PBEsol, with the search for lower states, in our DFT code, 7 runs (144 atoms): 153 to 307 s each on 8 vCPUs (AMD EPYC 9755).", "single points in HSE06, then DD-PBE0, with the search for lower states, in our DFT code, 7 runs (144 atoms): 24 to 37 s each on one H100.", "relaxations of the film with the guest taken out, in r²SCAN at the searches' cutoff, in our DFT code, 3 runs (143 atoms): 269 to 360 s each on 4 vCPUs (AMD EPYC 9755)."]}